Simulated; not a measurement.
{"material": "amorphous Al₇₈La₂₂ oxide", "nominal_atomic_percent": {"Al": 31.2, "La": 8.8, "O": 60.0}, "how_its_cells_were_made": "The learned potential PET-MAD-S 1.6 cooled 6 melts of about 100 atoms (starting temperature 3400 to 4200 K) at 74 to 92 K/ps, with its pressure corrected to DFT's, to 45% of their starting temperature, and then to 300 K in a few ps. VASP, in r²SCAN+rVV10 without spin, then relaxed each glass's atoms and volume at 0 K. Springs kept the hot anions from pairing. So fast a quench leaves more disorder than a real glass has, and the composition may really crystallise or unmix.", "cell": "Number 2 of 6. One cell's values scatter about the glass's.", "atoms_in_the_cell": {"Al": 31, "La": 9, "O": 60}, "structure": {"method": "A learned potential's quench, last relaxed in r²SCAN+rVV10 by our DFT code.", "cubic_cell_side_angstrom": 10.792, "positions_angstrom": {"Al": [[1.94, 1.05, 5.9], [7.33, 7.84, 7.4], [2.64, 1.52, 2.8], [2.53, 10.69, 0.23], [9.07, 1.84, 7.33], [6.13, 5.71, 0.02], [7.59, 7.39, 4.3], [4.91, 1.12, 4.87], [1.87, 5.63, 4.38], [1.31, 4.03, 2.2], [7.19, 10.21, 5.72], [10.29, 10.7, 6.12], [3.69, 4.24, 5.49], [4.27, 9.6, 6.65], [0.51, 6.23, 6.66], [4.47, 7.7, 8.91], [4.3, 7.32, 4.19], [8.43, 5.04, 6.07], [5.1, 1.14, 10.78], [0.65, 3.47, 6.86], [7.95, 0.41, 1.0], [3.15, 1.9, 8.61], [2.94, 5.07, 8.34], [6.16, 0.88, 7.84], [3.4, 3.86, 0.13], [6.66, 3.11, 5.52], [8.91, 10.4, 9.19], [9.45, 9.49, 3.06], [0.12, 8.63, 0.54], [5.85, 5.4, 7.59], [7.15, 8.28, 10.37]], "La": [[9.66, 5.9, 9.28], [2.53, 6.78, 0.91], [5.49, 3.39, 2.41], [5.47, 9.62, 2.39], [9.41, 2.06, 3.96], [10.75, 2.44, 10.54], [1.68, 9.21, 4.12], [1.18, 9.24, 8.46], [9.06, 5.61, 1.92]], "O": [[2.14, 0.76, 9.51], [3.16, 6.56, 9.23], [10.28, 2.89, 8.23], [8.38, 5.85, 4.47], [0.12, 9.07, 2.21], [6.13, 10.61, 4.41], [2.24, 2.3, 7.14], [6.87, 4.96, 1.49], [4.38, 5.2, 0.7], [3.66, 9.09, 8.21], [9.13, 0.78, 10.58], [1.73, 0.92, 4.17], [3.45, 8.05, 2.77], [4.26, 0.9, 3.18], [3.7, 0.39, 6.01], [8.72, 0.23, 2.56], [0.0, 7.43, 7.77], [8.39, 8.14, 2.95], [6.04, 1.68, 6.31], [0.12, 6.88, 0.41], [6.51, 1.38, 1.0], [0.01, 1.77, 5.97], [10.23, 4.88, 6.24], [4.13, 4.91, 7.07], [7.21, 9.63, 0.64], [2.74, 3.27, 2.8], [10.05, 10.79, 7.89], [1.73, 4.26, 0.5], [8.08, 6.24, 7.42], [8.56, 0.5, 5.93], [1.76, 0.88, 1.43], [3.18, 3.56, 9.21], [5.98, 10.04, 7.08], [10.18, 9.81, 4.61], [7.66, 8.48, 5.77], [3.83, 8.51, 5.38], [1.83, 9.05, 0.08], [8.35, 3.15, 6.26], [10.52, 3.34, 2.4], [7.24, 2.84, 3.86], [4.87, 1.3, 8.97], [7.85, 6.72, 10.7], [9.53, 4.29, 0.03], [7.79, 1.02, 8.42], [5.47, 7.61, 10.4], [4.75, 3.02, 4.83], [1.28, 6.98, 5.28], [5.65, 7.22, 7.64], [1.26, 10.24, 6.33], [4.14, 2.42, 0.63], [6.52, 4.77, 6.09], [6.04, 4.96, 9.24], [5.94, 7.49, 3.76], [1.24, 5.68, 2.78], [3.68, 5.68, 4.38], [10.02, 9.23, 10.01], [1.3, 5.02, 7.79], [4.26, 10.47, 0.45], [1.88, 4.16, 5.39], [7.74, 8.9, 8.79]]}}, "density": {"method": "The volume that VASP's r²SCAN+rVV10 gave after the learned potential's quench.", "known_error": "It was 4% from the measured density (root mean square) in 45 oxide glasses and dense films.", "g_per_cm3": 4.02}, "thermal_conductivity": {"method": "Calculated by the harmonic theory of Allen and Feldman, in r²SCAN+rVV10 without spin, by our plane-wave PAW DFT code. That relaxed the cell's atoms again at its volume, to 0.003 eV/Å, and found its force constants by perturbation theory, at 500 eV and Γ. They were interpolated to 4×4×4 wavevectors, with the long-ranged forces of the Born charges. A mode's diffusivity sums its couplings to the others by the heat flux, and we gave that sum's delta function a Gaussian's standard deviation of 1.3 meV, which is four spacings of the lower half of the modes. The modes have Bose–Einstein statistics, and the structure is frozen at every temperature. Anharmonicity, the long free paths of sound waves, any electrons' heat and a film's interfaces are left out.", "known_error": "It usually reads low, and it failed its check on films. For about 55 bulk oxide glasses at room temperature, it gave a median 0.8 of the measured value, and 0.65 to 1.1 for eight in ten. About a quarter of those were measured as diffusivities, which we multiplied by our own heat capacities. For 19 oxide and nitride films the median was 0.8 too, but that range was 0.5 to 1.6, and it predicted the changes between one laboratory's films no better than assuming none. In–Zn and In–Ga–Zn oxides read 0.45 to 0.75, and no oxide of Hf or Zr could be checked. Other temperatures are nearly unchecked, and the cold values can be much lower still, as Si₃N₄'s was at 100 K.", "at_300_k_w_per_m_k": 0.961, "along_x_y_and_z_at_300_k_w_per_m_k": [1.01, 0.925, 0.948], "by_temperature_w_per_m_k": {"100 K": 0.409, "150 K": 0.612, "200 K": 0.766, "250 K": 0.878, "300 K": 0.961, "400 K": 1.07, "500 K": 1.13, "600 K": 1.17}}, "dielectric_response": {"method": "Perturbation theory in r²SCAN+rVV10 by our DFT code, on a shifted 2×2×2 mesh, with the ions' part from the harmonic modes at Γ. One soft mode can dominate that part in a cell.", "known_error": "These weren't themselves checked against measurements. In 356 oxide cells both constants were a median 2% above those of a method in VASP, whose static constant erred by about 25% against measured oxides. That one was 1.6 to 1.8 times too high for five of nine films with much La or Zr, and only 0.4 to 0.6 of the four highest measured constants, those of Nb₂O₅, SrTa₂O₆, LaLuO₃ and a bismuth borate.", "electronic_dielectric_constant": 3.12, "static_dielectric_constant": 12.2, "mean_born_charges_e": {"Al": 2.7, "La": 3.96, "O": -1.99}}, "run_times": ["r²SCAN+rVV10 relaxation, perturbation theory with a field and Allen–Feldman sums in our DFT code (100 atoms): 382 s on 16 vCPUs (AMD EPYC)."]}